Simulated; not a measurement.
{"formula": "MgCrF5", "space_group": "C2/c", "property": "magnetic ground state among collinear orders", "method": {"name": "r²SCAN+U (U = 1 eV on Cr)", "program": "dft", "known_error": "On oxides and halides with a U in our tests, it told rightly whether a magnet has a net moment or is an antiferromagnet in 158 of 184, missed measured ordered moments by 0.3 μB on average, and gave an order to 10 of 11 that really have none. Its competing phases and elements may have used any of our builds. Put on one zero, their energies agreed within 0.13 meV per atom in nine of ten, but about one magnetic run in fifty ended in another state."}, "notes": ["The moments are spins alone, and a site's is that within a sphere whose radius is about 0.4 of its atom's shortest bond.", "In our tests on five chlorides and bromides, the gap in r²SCAN with a U was up to 1.5 eV too narrow. We have tested no fluoride, whose gap may be several eV too narrow."], "caution": "Some of these results are doubtful; see the notes after them.", "values": {"magnetic_order": "ferromagnetic", "kind_of_order_is_decided_in_this_method": false, "net_moment_μB_per_formula_unit": 3.0, "magnetisation_T": 0.42, "site_moments_μB": {"Cr": 2.38}, "list_of_orders": [{"order": "parallel spins", "energy_meV_per_magnetic_atom": 0}, {"order": "spins opposed in none of the Cr–Cr pairs at 3.63 Å, all at 5.18 Å and none at 6.11 Å", "energy_meV_per_magnetic_atom": 0.2}, {"order": "spins opposed in none of the Cr–Cr pairs at 3.63 Å, half at 5.18 Å and all at 6.11 Å", "energy_meV_per_magnetic_atom": 0.2}, {"order": "spins opposed in half of the Cr–Cr pairs at 3.63 Å, 1/4 at 5.18 Å and none at 6.11 Å", "energy_meV_per_magnetic_atom": 0.6}, {"order": "spins opposed in all of the Cr–Cr pairs at 3.63 Å, half at 5.18 Å and none at 6.11 Å", "energy_meV_per_magnetic_atom": 1.1}]}, "structure": {"cell": {"a": 8.374, "b": 6.105, "c": 7.251, "beta": 115.75}, "sites": [["Mg", "4e", 0, 0.4708, 0.25], ["Cr", "4a", 0, 0, 0], ["F", "4e", 0, 0.1121, 0.25], ["F", "8f", 0.0219, 0.3035, 0.9576], ["F", "8f", 0.247, 0.0404, 0.6346]], "relaxed_in": "r²SCAN+U (U = 1 eV on Cr)", "starting_structure": "a calculated one from the Materials Project"}, "ground_state": {"method": "r²SCAN+U", "program": "dft", "energy_above_hull_meV_per_atom": 50}, "notes_on_the_results": {"notes": ["By their coarse meshes of k-points, the list's energies can be several meV off.", "In a separate calculation of its elastic constants at 0 K, a strain lowered the structure's energy, so it came out mechanically unstable. These values are for it undistorted.", "Another structure of this formula, one built by analogy with a form of BaCrF₅, in space group P2_12_12_1, lies 7 meV per atom below the crystal.", "The magnetic order is undecided, since the lowest states are too close to rank with confidence. One of them has opposed spins and no net moment, and the values are for another.", "This is the lowest state found from nine collinear starts. The list's distances and energies, per Cr, are from rougher runs with fewer k-points, on the structure relaxed from parallel spins. With the full k-points, and relaxed only where that promised a gain, the best other state lies 0.2 meV per Cr higher. The gap depends on the order: in r²SCAN+U and on the same k-points, another state, with opposed spins and no net moment, has a gap that is 0.17 eV wider. In the rougher runs, an opposed order at +1.1 meV per Cr has a gap in r²SCAN+U that is 0.42 eV wider than parallel spins'. The list leaves out further states, from +0.7 up."]}}